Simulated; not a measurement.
{"formula": "Y2Si2O7", "space_group": "C2/m", "property": "core-level binding energy in X-ray photoemission", "of": {"line": "Si 2p3/2"}, "method": {"name": "HSE06 without the valence electrons' spin–orbit coupling, with a core electron taken out of one atom in a supercell of 55 atoms, and the valence electrons relaxed (ΔSCF)", "program": "dft", "known_error": "In our tests without moments, this calculation in HSE06 missed 25 measured lines of B to Ti by 0.45 eV on average, mostly on the low side."}, "notes": ["The hole leaves the supercell charged. The DFT code adds 0.76 eV for its periodic images, with the electrons' permittivity of 2.9 to 3.1 that it gives in r²SCAN.", "Counted from the valence band's top, an energy tells as much of that top as of the atom's charge, and a spectrum that is counted from the Fermi level would lie higher.", "The energies are the calculation's own, with no measured line to set their scale. In the supercell, the DFT code's search for a lower state of the electrons was off. Satellites, vibrations and surfaces are left out.", "The remaining notes are on the crystal's structure and ground state.", "The gap in r²SCAN is typically 20 to 30% too narrow, by our tests."], "values": {"binding_energy_from_the_valence_band_top_eV": 98.36, "counted_from": "the valence band's top"}, "structure": {"cell": {"a": 6.884, "b": 8.992, "c": 4.732, "beta": 101.8}, "sites": [["Y", "4g", 0, 0.3065, 0], ["Si", "4i", 0.2179, 0, 0.4128], ["O", "2c", 0, 0, 0.5], ["O", "4i", 0.3798, 0, 0.7144], ["O", "8j", 0.2357, 0.1489, 0.2224]], "relaxed_in": "r²SCAN", "starting_structure": "a measured one from the Crystallography Open Database"}, "ground_state": {"method": "r²SCAN", "program": "dft", "energy_above_hull_meV_per_atom": 0, "magnetic_order": "none"}, "notes_on_the_results": {"notes": ["The same calculation in plain r²SCAN gives 100.91 eV. Part of that difference is the core's own, and alike in all of the element's crystals."]}, "run_times": {"this_property": ["HSE06 single point (11 atoms, 30 k-points): 7 s on 16 vCPUs (AMD EPYC).", "r²SCAN DFPT permittivity and Born charges with their ground state (11 atoms, 75 k-points, 75-point k-mesh for the density and further k-points of its own for the field's response): 7 s on 16 vCPUs (AMD EPYC).", "pydefect, image-charge correction: 2 s on 4 vCPUs (AMD EPYC).", "HSE06 ΔSCF core-level binding energy from a ground state and a spin-polarised core-hole run (55 atoms, 6 k-points): 9.4 min on 16 vCPUs (AMD EPYC).", "r²SCAN single point (11 atoms, 30 k-points): 6 s on 4 vCPUs (AMD EPYC).", "r²SCAN ΔSCF core-level binding energy from a ground state and a spin-polarised core-hole run (55 atoms, 6 k-points): 33 s on 16 vCPUs (AMD EPYC).", "Together these used 2.7 vCPU-hours."]}}